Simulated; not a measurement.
{"formula": "AlSb", "space_group": "F-43m", "property": "a dopant's or impurity's charge states, levels and formation energy", "of": {"defect": "interstitial Na"}, "series": ["Guests between the atoms in AlSb (F-43m)", "Na between the atoms in different crystals"], "results": {"r²SCAN+rVV10": {"method": {"name": "r²SCAN+rVV10 supercell at one k-point, searched from several starting structures in PBEsol, corrected for its size, and set against HSE06's band edges, with the energies of the states that are stable or nearly so from a larger supercell of 128 atoms at four k-points", "program": "VASP 6.6.1 for the supercells and the alignment of the band edges, and our DFT code for the host's permittivities, gap in HSE06 and competing phases, with our own scripts for the search, the relaxations and the size correction", "known_error": "As it's run here, against 10 measured levels of interstitials (all in Si or Ge), this method was 0.08 eV off on average, or 7% of the gap (18% at worst), where guessing mid-gap is 27% off. Any that it didn't find in the gap (2) count as at its edge. That passed our mark. The tests of the method as it's run here weren't blind: the calculation, and our rules for which values count, were refined after results on those cases had been seen, though nothing was fitted to them. Formation energies were checked only for 8 interstitial 3d metals in Si, and were 0.43 eV (16%) from measured ones on average, and mostly too low.", "formation_energies": "They are VASP's, all raised by 0.01 eV, which is our DFT code's difference from it on single points at a charge of +1, each with its own elements. That is because VASP's PAW files here are lighter."}, "values": {"host_band_gap_in_HSE06_eV": 1.76, "stable_charges": [1, 0], "transition_levels": [{"charges": "+1/0", "rests_on": "a hydrogen-like model with r²SCAN's band mass", "above_valence_band_eV": 1.72, "below_conduction_band_eV": 0.03, "kind": "shallow donor"}], "formation_energy_with_fermi_level_at_valence_band_top_eV": {"+1": -0.01, "0": 1.72}, "formation_energy_with_fermi_level_in_mid_gap_eV": 0.87, "growth_for_these_energies": {"favours_the_defect": "most", "chemical_potentials_from_elements_at_0_K_eV": {"Na": -0.67}, "in_equilibrium_with": ["elemental Al", "solid Na₇Al₂Sb₅ from the Materials Project"]}}, "bader_charges": {"method": "Bader's partition of r²SCAN+rVV10's density in our DFT code, on VASP's structures and spins, in units of e. They are usually much smaller than formal charges.", "by_the_cell's_charge": {"+1": {"guest": 0.79, "nearest_neighbours": [{"element": "Al", "count": 4, "mean_charge": 1.75, "in_the_perfect_crystal": 1.84}, {"element": "Sb", "count": 6, "mean_charge": -1.83, "in_the_perfect_crystal": -1.84}]}}}, "second_code": {"method": "Our DFT code repeated the stable states in r²SCAN+rVV10 as single points on VASP's structures and spins, with its own PAW files and its own energies of the elements. It then searched each for a lower electronic state, with the spin free and the atoms held. The structures, the band edges, any change in a larger supercell and any hydrogen-like estimate are taken from the first calculation, so those aren't checked.", "formation_energy_from_the_elements_in_mid_gap": {"VASP_eV": 0.18, "dft_eV": 0.2, "difference_as_percent": 8.2}, "search_by_charge": {"+1": "It found no state more than 0.05 eV lower."}}}, "HSE06": {"method": {"name": "HSE06 supercell at one k-point, with the atoms relaxed from where r²SCAN+rVV10 left them after a search in PBEsol, and corrected for its size, with r²SCAN+rVV10's changes of energy in a larger supercell of 128 atoms at four k-points", "program": "Our DFT code, after the semilocal runs in VASP 6.6.1, with our own scripts for the search, the relaxations and the size correction", "known_error": "As it's run here, against 9 measured levels of interstitials (all in Si or Ge), this method was 0.13 eV off on average, or 12% of the gap (28% at worst), where guessing mid-gap is 26% off. Any that it didn't find in the gap (2) count as at its edge. That missed our pass mark, since it lacked over a fifth of the levels. It gave no value for 1 more. The tests of the method as it's run here weren't blind: the calculation, and our rules for which values count, were refined after results on those cases had been seen, though nothing was fitted to them."}, "values": {"host_band_gap_eV": 1.76, "stable_charges": [1, 0], "transition_levels": [{"charges": "+1/0", "rests_on": "a hydrogen-like model with r²SCAN's band mass", "above_valence_band_eV": 1.72, "below_conduction_band_eV": 0.03, "kind": "shallow donor"}]}}, "DD-RSH-CAM": {"method": {"name": "DD-RSH-CAM supercell at one k-point, with the atoms relaxed from where r²SCAN+rVV10 left them after a search in PBEsol, and corrected for its size, with r²SCAN+rVV10's changes of energy in a larger supercell of 128 atoms at four k-points", "program": "Our DFT code, after the semilocal runs in VASP 6.6.1, with our own scripts for the search, the relaxations and the size correction", "known_error": "As it's run here, against 9 measured levels of interstitials (all in Si or Ge), this method was 0.23 eV off on average, or 20% of the gap (54% at worst), and mostly too high, where guessing mid-gap is 26% off. Any that it didn't find in the gap (2) count as at its edge. That missed our pass mark, since it lacked over a fifth of the levels. It gave no value for 1 more. The tests of the method as it's run here weren't blind: the calculation, and our rules for which values count, were refined after results on those cases had been seen, though nothing was fitted to them."}, "values": {"host_band_gap_eV": 1.79, "stable_charges": [1, 0], "transition_levels": [{"charges": "+1/0", "rests_on": "a hydrogen-like model with r²SCAN's band mass", "above_valence_band_eV": 1.76, "below_conduction_band_eV": 0.03, "kind": "shallow donor"}]}}}, "agreement": "The functionals r²SCAN+rVV10, HSE06 and DD-RSH-CAM agree that this defect can turn positive (a donor level), and that it is stable at a charge of +1 and 0. A level counts here however deep it is, and needn't dope the crystal. The one level that can be compared is (+1/0): r²SCAN+rVV10, HSE06 and DD-RSH-CAM make it shallow by the same hydrogen-like model, and differ by under 1% of the gap. These results aren't independent: the hybrids start from r²SCAN+rVV10's structures and spins, or from each other's, and try no other charge, and r²SCAN+rVV10 takes HSE06's band edges.", "formation_energy_from_the_elements_in_mid_gap": {"about": "The guest comes from its element at 0 K, and any atom that it replaces returns to its own, so no compound limits their chemical potentials. The Fermi level is in the middle of HSE06's gap, and each method has its own lowest charge there. The elements have r²SCAN's structures and magnetic orders in each method, but for weak moments and moves worth under 0.05 eV, and any change that r²SCAN found in a larger supercell is added in each. Unless it's noted otherwise, the r²SCAN and rev-vdW-DF2 values are VASP's, shifted by our DFT code's difference from it on single points in r²SCAN. The HSE06 value comes from the same code and supercells as its levels, with no dispersion forces. The rev-vdW-DF2 value comes from single points in VASP on r²SCAN's structures and spins, at each charge within 0.5 eV of the lowest in r²SCAN. HSE06's and rev-vdW-DF2's formation energies haven't been checked against measurements.", "r²SCAN+rVV10": {"program": "VASP, shifted towards our DFT code", "charge": 1, "energy_eV": 0.2}, "HSE06": {"program": "our DFT code", "charge": 1, "energy_eV": 0.44, "by_charge_with_fermi_level_at_valence_band_top_eV": {"+1": -0.44}}, "rev-vdW-DF2": {"program": "VASP, shifted towards our DFT code", "charge": 1, "energy_eV": 0.41}, "agreement": {"on_the_sign": "they agree", "spread_eV": 0.24, "spread_as_percent_of_the_mean_size": 69}}, "explaining_quantities": {"about": "These are for the first supercell, and the charges that came out stable, except those whose energy is only an estimate. Each functional relaxes from the last one's structure, and stops once it's predicted to gain under 8 meV more (16 in r²SCAN, after its first step), so distances may be a few hundredths of an Å off its own minimum, or still the last one's. One k-point can split bonds that should be equal, by as much as 6% for a soft centre in a narrow gap, and so a splitting of that size doesn't show a real distortion. A guest's move off its site may be false too. Orbitals are Kohn–Sham ones at the supercell's one k-point, which misses the band edges, and count from that functional's own valence-band top with no correction for the cell's charge, so they aren't transition levels. The nearest atoms needn't all be bonded.", "host_band_edges_on_r²SCAN+rVV10's_structure_with_the_mean_potentials_aligned": {"r²SCAN+rVV10": {"valence_band_top_eV": 0.0, "conduction_band_bottom_eV": 1.42}, "HSE06": {"valence_band_top_eV": -0.26, "conduction_band_bottom_eV": 1.49}}, "host_static_permittivity_in_r²SCAN_principal_values": [11.5, 11.5, 11.5], "r²SCAN+rVV10": {"moments_and_shares": "within VASP's atomic spheres", "by_charge": {"+1": {"no_atom_moved_in_this_functional": true, "nearest_atoms_Å": {"Al": [2.81, 2.81, 2.82, 2.83], "Sb": [3.08, 3.09, 3.1, 3.1, 3.1, 3.11]}, "largest_move_of_a_host_atom_Å": 0.17, "the_cell's_moment_μB": 0, "highest_filled_orbital": {"eV": -0.14, "percent_on_the_guest": 0}, "lowest_empty_orbital": {"eV": 1.68, "percent_on_the_guest": 2}}}}, "HSE06": {"moments_and_shares": "Hirshfeld's and Voronoi's, in our DFT code", "by_charge": {"+1": {"no_atom_moved_in_this_functional": true, "nearest_atoms_Å": {"Al": [2.81, 2.81, 2.82, 2.83], "Sb": [3.08, 3.09, 3.1, 3.1, 3.1, 3.11]}, "largest_move_of_a_host_atom_Å": 0.17, "the_cell's_moment_μB": 0, "highest_filled_orbital": {"eV": -0.19, "percent_on_the_guest": 0}, "lowest_empty_orbital": {"eV": 2.02, "percent_on_the_guest": 2}}}}, "DD-RSH-CAM": {"moments_and_shares": "Hirshfeld's and Voronoi's, in our DFT code", "by_charge": {"+1": {"no_atom_moved_in_this_functional": true, "nearest_atoms_Å": {"Al": [2.81, 2.81, 2.82, 2.83], "Sb": [3.08, 3.09, 3.1, 3.1, 3.1, 3.11]}, "largest_move_of_a_host_atom_Å": 0.17, "the_cell's_moment_μB": 0, "highest_filled_orbital": {"eV": -0.18, "percent_on_the_guest": 0}, "lowest_empty_orbital": {"eV": 2.05, "percent_on_the_guest": 2}}}}}, "structure": {"host": {"relaxed_in": "r²SCAN+rVV10", "relaxed_by": "our DFT code", "cell": {"a": 6.158}, "sites": [["Al", "4a", 0, 0, 0], ["Sb", "4c", 0.25, 0.25, 0.25]], "starting_structure": "a measured one from the Crystallography Open Database"}, "defect_in_r²SCAN+rVV10": {"supercell_vectors_Å": [[9.237, 0.0, -9.237], [0.0, 9.237, -9.237], [9.237, 9.237, 0.0]], "the_16_nearest_atoms_from_the_guest_by_charge_Å": {"+1": [["Al", -1.62, -1.62, 1.62], ["Al", 1.62, -1.63, -1.62], ["Al", -1.63, 1.63, -1.63], ["Al", 1.65, 1.62, 1.63], ["Sb", 0.01, 3.08, 0.0], ["Sb", -3.09, -0.01, -0.01], ["Sb", 0.02, -0.01, 3.1], ["Sb", 0.0, -0.01, -3.1], ["Sb", 3.1, -0.01, 0.01], ["Sb", 0.0, -3.11, 0.0], ["Al", -1.54, 4.6, 1.55], ["Al", 1.56, 4.61, -1.55], ["Al", -4.62, 1.54, 1.55], ["Al", -1.54, 1.53, 4.62], ["Al", 1.55, 1.54, -4.62], ["Al", -4.61, -1.56, -1.55]]}}}, "notes": {"on all the methods": ["Charges from +1 to −1 were calculated, in a supercell of 54 atoms whose images lie 13.1 Å apart. There, at one mean-value k-point, away from Γ, VASP relaxed 20 defect structures with PBEsol, and then, with r²SCAN+rVV10, the best at each charge that the defect held. A relaxation stops, often at its first step in the second functional, once it is predicted to gain under 4 meV more in the first or 8 meV in the second (16 after its first step), and that gain is counted. One that runs out of steps may have up to 50 meV left. The size correction (after Kumagai and Oba) uses a static permittivity of 11.5. Of the structures in PBEsol, 12 began from random places, at a charge of +1. Where PBEsol left other forms near the best there, the lowest few were relaxed in r²SCAN+rVV10 too. That stage found no clearly lower state that is counted.", "At a charge of +1, it has 4 Al at 2.82 Å and 6 Sb at 3.10 Å.", "Only its likeliest places and some random ones were calculated, so a lower one may have been missed.", "A guest that takes a host atom's site, and leaves that atom between the others, can count as this defect too, but the search often misses such forms. The values aren't compared with those of the two as separate defects, which may cost less.", "Only the nearest neighbours are listed, so longer bonds may be left out.", "Every value leaves out spin–orbit coupling, which in r²SCAN+rVV10 narrows the host's gap by 0.21 eV (14%).", "The host was relaxed with its symmetry kept. On a coarser k-mesh that both codes took, VASP's gap with the supercell's PAW files differs from our DFT code's in HSE06 by +0.052 eV (+3.0%), and in DD-RSH-CAM by +0.204 eV (+11.4%). The conduction-band bottom is set by our DFT code's gap, so depths below it from VASP's cells would change by as much against VASP's own.", "DD-RSH-CAM's share of exact exchange comes from the electronic permittivity in r²SCAN, and wasn't made self-consistent. Fitted to the screening in the random-phase approximation on r²SCAN's bands, its inverse range is 1.14 Å⁻¹.", "The search can still miss a lower structure. In 91 settled defects of a random sample, twelve further random starting structures at each charge that they held lowered the least energy at some Fermi level by over 0.1 eV in 11, in r²SCAN's first supercell. The median of those falls was 0.4 eV (17% of the gap), and the largest 1.9 eV. Counting unstable charges too, 27 of 424 states fell by over 0.1 eV. This record's values include no such further random structures.", "To scale any error here, 0.1 eV is 5.7% of this crystal's gap in HSE06. The tests and other runs of ours that the methods' notes cite mostly used earlier builds of the programs."], "on r²SCAN+rVV10": ["Aligned by the mean electrostatic potential, HSE06's valence-band top lies 0.26 eV below r²SCAN+rVV10's, and its conduction-band bottom 0.07 eV above r²SCAN+rVV10's, whose gap is 1.42 eV with the supercell's settings. Unless it is said below, a deep level stays put while those edges move, so its depth changes by that edge's shift.", "With r²SCAN+rVV10, VASP also relaxed the states that are stable or nearly so in a larger supercell, of 128 atoms whose images lie 17.4 Å apart, and corrected them likewise. That changed their energies by −0.03 eV at +1. In that cell they and the perfect crystal were last relaxed with four k-points in place of one, which by itself changed their energies by up to 0.01 eV. The results include those changes, while the structures are the first cell's. Any other charge takes the change of the nearest one that was repeated. Counting from the valence-band top, the first cell alone gave (+1/0) shallow, about 0.034 eV from the conduction-band bottom by a hydrogen-like model.", "The level (+1/0) is shallow: no deeper state of its electron was found by a search that began in PBEsol, and a hydrogen-like model with a calculated band mass of 0.33 free-electron masses binds it by roughly 0.034 eV.", "From its element at 0 K, whatever else that would form, it costs 0.67 eV less.", "With the Fermi level less than 0.01 eV above the valence-band top its energy is below zero, so it would form until it had pushed the Fermi level back.", "The chemical potentials rest on energies at 0 K in r²SCAN+rVV10, by our DFT code, of the elements, the host and any competing phases, each relaxed within its symmetry and searched for lower magnetic states in small cells. Those phases were picked from lists of known and predicted crystals by earlier calculations and learned potentials' estimates, so one may have been missed. Unmeasured cells that seem to be only the host with a little of the guest weren't counted."], "on HSE06": ["Our DFT code then relaxed the perfect cell and two of the defect's structures in HSE06, on the same lattice but without dispersion forces. The perfect cell's atoms hardly moved. The valence-band top is the perfect cell's highest level, moved by HSE06's step from its k-point to the true top, and the gap of 1.8 eV is HSE06's by our DFT code.", "At each structure's end our DFT code searched for a lower electronic state, with the net spin free. The atoms were held in that search, so it can miss a state that is lower only once they have moved. For the states that count it found none more than 0.03 eV lower.", "With r²SCAN+rVV10, VASP also relaxed the states that are stable or nearly so in a larger supercell, of 128 atoms whose images lie 17.4 Å apart, and corrected them likewise. That changed their energies by −0.03 eV at +1. In that cell they and the perfect crystal were last relaxed with four k-points in place of one, which by itself changed their energies by up to 0.01 eV. HSE06 wasn't run in that cell, and its energies at those charges are given the same changes. Any other charge takes the change of the nearest one that was repeated.", "As the Fermi level rises through the gap, the defect's charge goes from +1 to 0. (+1/0) is shallow: no deeper state of its electron was found, and a hydrogen-like model with a calculated band mass of 0.33 free-electron masses binds it by roughly 0.034 eV. No negative state was found to be stable in the gap.", "Counting from the valence-band top, the study from r²SCAN+rVV10's energies, in the same gap, has (+1/0) shallow, about 0.034 eV from the conduction-band bottom by a hydrogen-like model.", "In HSE06 some of the charge is in a band at a charge of 0, so that state is left out.", "The defect's own relaxation in HSE06 gained 0.00 eV at +1.", "These further numbers aren't settled. A state at a charge of 0 isn't counted, since some of the charge is in a band. If it is counted, then by HSE06's own states, at +1 and 0, (+1/0) lies 0.04 eV inside the conduction band. The energy of so spread an electron depends on the cell. At its one k-point, the perfect crystal's lowest empty level lies 0.33 eV above the conduction-band bottom, and the electron gains up to 0.08 eV by exchange with itself.", "A shallow level's depth isn't the hybrid's own, since the model takes the mass and permittivity that the study in r²SCAN used."], "on DD-RSH-CAM": ["Our DFT code then relaxed the perfect cell and two of the defect's structures in DD-RSH-CAM, on the same lattice but without dispersion forces. The perfect cell's atoms hardly moved. The valence-band top is the perfect cell's highest level, moved by DD-RSH-CAM's step from its k-point to the true top, and the gap of 1.8 eV is DD-RSH-CAM's by our DFT code. DD-RSH-CAM's share of exact exchange falls from 100% at short range to 10% at long range, which is the inverse of the crystal's electronic permittivity, and is half way between at 0.4 Å.", "At each structure's end our DFT code searched for a lower electronic state, with the net spin free. The atoms were held in that search, so it can miss a state that is lower only once they have moved. For the states that count it found none more than 0.03 eV lower.", "With r²SCAN+rVV10, VASP also relaxed the states that are stable or nearly so in a larger supercell, of 128 atoms whose images lie 17.4 Å apart, and corrected them likewise. That changed their energies by −0.03 eV at +1. In that cell they and the perfect crystal were last relaxed with four k-points in place of one, which by itself changed their energies by up to 0.01 eV. DD-RSH-CAM wasn't run in that cell, and its energies at those charges are given the same changes. Any other charge takes the change of the nearest one that was repeated.", "As the Fermi level rises through the gap, the defect's charge goes from +1 to 0. (+1/0) is shallow: no deeper state of its electron was found, and a hydrogen-like model with a calculated band mass of 0.33 free-electron masses binds it by roughly 0.034 eV. No negative state was found to be stable in the gap.", "Counting from the valence-band top, the study from r²SCAN+rVV10's energies, in HSE06's gap of 1.8 eV, has (+1/0) shallow, about 0.034 eV from the conduction-band bottom by a hydrogen-like model.", "In DD-RSH-CAM some of the charge is in a band at a charge of 0, so that state is left out.", "The defect's own relaxation in DD-RSH-CAM gained 0.00 eV at +1.", "These further numbers aren't settled. A state at a charge of 0 isn't counted, since some of the charge is in a band. If it is counted, then by DD-RSH-CAM's own states, at +1 and 0, (+1/0) lies 0.03 eV below the conduction-band bottom. The energy of so spread an electron depends on the cell. At its one k-point, the perfect crystal's lowest empty level lies 0.33 eV above the conduction-band bottom, and the electron gains up to 0.16 eV by exchange with itself.", "A shallow level's depth isn't the hybrid's own, since the model takes the mass and permittivity that the study in r²SCAN used."]}, "run_times": ["HSE06 single point, with a search for lower states, in our DFT code (54 atoms): 125 s on 8 vCPUs (AMD EPYC).", "HSE06 relaxation, with a search for lower states, in our DFT code (54 atoms): 87 s on 8 vCPUs (AMD EPYC).", "HSE06 band edges of the host in our DFT code (2 atoms): 5 s on 16 vCPUs (AMD EPYC).", "HSE06 relaxation, with a search for lower states, in our DFT code, 2 runs (55 atoms): 11 to 17 s each on one H200.", "DD-RSH-CAM single point, with a search for lower states, in our DFT code (54 atoms): 146 s on 8 vCPUs (AMD EPYC).", "DD-RSH-CAM relaxation, with a search for lower states, in our DFT code (54 atoms): 109 s on 8 vCPUs (AMD EPYC).", "DD-RSH-CAM band edges of the host in our DFT code (2 atoms): 6 s on 16 vCPUs (AMD EPYC).", "DD-RSH-CAM relaxation, with a search for lower states, in our DFT code, 2 runs (55 atoms): 20 to 21 s each on one H200.", "HSE06 single point of a reference in our DFT code (1 atoms): 14 s on 8 vCPUs (AMD EPYC).", "r²SCAN+rVV10 single point, with a search for lower states, in our DFT code, 2 runs (54 to 55 atoms): 47 to 56 s each on 8 vCPUs (Intel Xeon).", "r²SCAN+rVV10 single point of a reference in our DFT code (1 atoms): 7 s on 8 vCPUs (Intel Xeon)."]}